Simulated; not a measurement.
{"formula": "LaPtZnAl2", "space_group": "P4/nmm", "property": "relaxed structure and formation energy", "method": {"name": "r²SCAN", "program": "dft", "known_error": "On alloys and other crystals with few anions or none in our tests, it missed measured formation enthalpies by 0.05 eV per atom and volumes by 1.5% on average. Its competing phases and elements may have used one too. Put on one zero, their energies agreed within 0.13 meV per atom in nine of ten, but about one magnetic run in fifty ended in another state."}, "notes": ["A learned potential took the relaxation's first steps, and DFT finished it. No distortion of lower symmetry was looked for, except any that an order of spins or orbitals brings, so the crystal may be unstable against one.", "The values with spin–orbit coupling rest on a further run, with no atom moved. All the others leave it out.", "The hull is built from a list of measured and predicted phases of these elements, in the same method. Most of those were relaxed by a learned potential and then loosely by DFT, which in a few left the potential's cell as it was.", "In our tests the cohesive energies of 22 transition metals missed by 0.4 eV per atom on average, and a compound carries its elements' errors in proportion.", "The states at the Fermi level are averaged over about 0.1 eV.", "A label such as Al1 counts that element's sites, in the structure's order.", "The formation energy is relative to double hcp La, fcc Pt, hcp Zn and fcc Al.", "Our list of phases has no other structure of this formula, so none was compared."], "structure": {"origin_choice": 2, "cell": {"a": 4.344, "c": 10.536}, "sites": [["La", "2c", 0.25, 0.25, 0.2495], ["Pt", "2c", 0.25, 0.25, 0.6257], ["Zn", "2a", 0.75, 0.25, 0], ["Al", "2b", 0.75, 0.25, 0.5], ["Al", "2c", 0.25, 0.25, 0.8616]], "relaxed_in": "r²SCAN", "before_relaxation": {"source": "a guess, made by putting other elements into another crystal's structure, and relaxing or resizing it with learned potentials", "space_group": "P4/nmm", "origin_choice": 2, "cell": {"a": 4.396, "c": 10.303}, "sites": [["La", "2c", 0.25, 0.25, 0.2444], ["Pt", "2c", 0.25, 0.25, 0.6209], ["Zn", "2a", 0.75, 0.25, 0], ["Al", "2b", 0.75, 0.25, 0.5], ["Al", "2c", 0.25, 0.25, 0.8629]]}}, "values": {"formation_energy_eV_per_atom": -0.876, "energy_above_hull_meV_per_atom": 0, "cohesive_energy_eV_per_atom": 4.53, "band_gap_eV": 0.0, "states_at_fermi_level_per_eV_per_atom": 0.52, "unenhanced_sommerfeld_coefficient_mJ_per_K2_per_mol_of_atoms": 1.23, "density_g_per_cm3": 7.57, "volume_Å3_per_atom": 19.89, "magnetic_order": "none", "formation_energy_with_spin_orbit_eV_per_atom": -0.871, "band_gap_with_spin_orbit_eV": 0.0, "states_at_fermi_level_with_spin_orbit_per_eV_per_atom": 0.48, "dimensions_of_bonding": 3, "is_polar": false, "nearest_neighbours_Å": {"Pt–Al": 2.49, "Zn–Al": 2.62, "La–Al": 3.29}, "neighbours": {"La": "8 Al (4 at 3.29 and 4 at 3.42 Å), 4 Pt at 3.34 Å and 4 Zn at 3.41 Å", "Pt": "5 Al (1 at 2.49 and 4 at 2.54 Å) and 4 La at 3.34 Å", "Zn": "4 Al at 2.62 Å, 4 Zn at 3.07 Å and 4 La at 3.41 Å [distorted cuboctahedron]", "Al1": "4 Pt at 2.54 Å, 4 Al at 3.07 Å and 4 La at 3.42 Å", "Al2": "1 Pt at 2.49 Å, 4 Zn at 2.62 Å and 4 La at 3.29 Å"}, "lowest_mixture_of_other_formulas": [{"formula": "LaPtAl2", "space_group": "Cmcm", "share_of_atoms": 0.457, "formation_energy_eV_per_atom": -1.019, "structure_is_by_analogy": true}, {"formula": "LaPt3Al5", "space_group": "Pnma", "share_of_atoms": 0.257, "formation_energy_eV_per_atom": -1.117, "structure_is_by_analogy": true}, {"formula": "LaZn4", "space_group": "Cmcm", "share_of_atoms": 0.214, "formation_energy_eV_per_atom": -0.372, "structure_is_from": "the Materials Project"}, {"formula": "LaZn2Al2", "space_group": "I4/mmm", "share_of_atoms": 0.071, "formation_energy_eV_per_atom": -0.507, "structure_is_from": "the Materials Project"}], "energy_above_that_mixture_meV_per_atom": -7}, "notes_on_the_results": {"notes": ["The relaxed crystal is itself among the listed phases, one built by analogy with a form of LaPdPtAl₂.", "No lower state came from starting with parallel or opposed spins."]}, "run_times": {"relaxation_and_ground_state": ["The learned potential PET-MAD, first guess at the structure, which DFT may not use (10 atoms): 11 s on 4 vCPUs (AMD EPYC).", "r²SCAN single point, 8 runs (10 atoms): from 10 s (192 k-points, light settings) to 24 s (192 k-points, spin-polarised, light settings) on 4 vCPUs (AMD EPYC), summing to 2.1 min.", "r²SCAN single point, 4 runs (20 atoms, spin-polarised, light settings): from 16 s (98 k-points) to 19 s (96 k-points) on 16 vCPUs (AMD EPYC), summing to 69 s.", "r²SCAN relaxation (10 atoms, 196 k-points, 6 steps): 10 s on 16 vCPUs (AMD EPYC).", "r²SCAN single point with band energies (10 atoms, 256 k-points, bands at 115 k-points): 10 s on 16 vCPUs (AMD EPYC).", "r²SCAN single point with density of states (10 atoms, 147 k-points, 1,176-point k-mesh for the density of states): 8 s on 16 vCPUs (AMD EPYC).", "r²SCAN+SOC single point with density of states (10 atoms, 147 k-points, 1,176-point k-mesh for the density of states): 27 s on 16 vCPUs (AMD EPYC).", "Together these used 42 vCPU-minutes."]}}